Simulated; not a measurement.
{"formula": "AgHI2", "space_group": "Pccm", "property": "spin–orbit splittings at the band edges", "method": {"name": "r²SCAN with spin–orbit coupling", "program": "dft", "known_error": "In our tests on 11 semiconductors with no atom heavier than tellurium, r²SCAN's split-off energies were typically 5% under the measured ones (in Carrier and Wei, arXiv:cond-mat/0403409), while its gaps are usually too narrow, and its spin splittings have had only one test against measurement (Sakano et al., arXiv:1205.3005)."}, "notes": ["The bands, and so the gap, were made self-consistent with spin–orbit coupling, with no atom moved.", "The crystal has an inversion, which with time reversal keeps every level twofold, so no band's spins are split.", "The remaining notes are on the crystal's structure and ground state.", "r²SCAN+rVV10 puts Cu's and Ag's filled d levels too high, so such a compound's gap is typically 1 to 2 eV too narrow, and can close.", "With spin–orbit coupling a gap in r²SCAN+rVV10 is usually too narrow, so it needn't be nearer the real one than the gap without."], "caution": "Some of these results are doubtful; see the notes after them.", "values": {"r²SCAN_gap_without_the_coupling_eV": 3.05, "r²SCAN_gap_with_the_coupling_eV": 2.79, "valence_top_at": "Γ", "conduction_bottom_at": "Γ", "valence_spin_splitting_meV": 0, "valence_spin_splitting_coefficient_α_eV_Å": 0, "conduction_spin_splitting_meV": 0, "conduction_spin_splitting_coefficient_α_eV_Å": 0}, "structure": {"cell": {"a": 5.991, "b": 6.029, "c": 6.625}, "sites": [["Ag", "2e", 0, 0, 0.25], ["H", "2d", 0.5, 0, 0], ["I", "4q", 0.2948, 0.2463, 0]], "relaxed_in": "r²SCAN+rVV10", "starting_structure": "a calculated one from the Alexandria database"}, "ground_state": {"method": "r²SCAN+rVV10", "program": "dft", "energy_above_hull_meV_per_atom": 42, "magnetic_order": "none"}, "notes_on_the_results": {"notes": ["Without the coupling, the valence edge at Γ has three levels within 613 meV. With it, the second pair of levels there lies 285 meV lower than the first, and the third 1.04 eV lower. The closest fit to one threefold level has a split-off energy of 713 meV. That doesn't count as a value, since levels so far apart may be unrelated, and fit by chance.", "Without the coupling, the conduction edge isn't a threefold level that lies clear of the other bands, so it gets no split-off energy."]}, "run_times": {"this_property": ["r²SCAN single point, 2 runs (8 atoms): 8 s (36 k-points) and 17 s (144 k-points) on 4 vCPUs (Intel Xeon).", "r²SCAN single point with band energies, 2 runs (8 atoms, 36 k-points): 6 s (bands at 4 k-points) and 21 s (bands at 72 k-points) on 4 vCPUs (Intel Xeon).", "r²SCAN+SOC single point with band energies (8 atoms, 36 k-points, with a search for the band edges over many further k-points): 10 s on 16 vCPUs (Intel Xeon).", "Together these used 6.1 vCPU-minutes."]}}